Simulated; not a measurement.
{"formula": "ScHfIn", "space_group": "I4mm", "property": "relaxed structure and formation energy", "method": {"name": "r²SCAN", "program": "dft", "known_error": "On alloys and other crystals with few anions or none in our tests, it missed measured formation enthalpies by 0.05 eV per atom and volumes by 1.5% on average. Its competing phases and elements may have used any of our builds. Put on one zero, their energies agreed within 0.13 meV per atom in nine of ten, but about one magnetic run in fifty ended in another state."}, "notes": ["The values with spin–orbit coupling rest on a further run, with no atom moved. All the others leave it out.", "The hull is built from a list of measured and predicted phases of these elements, in the same method. Most of those were relaxed by a learned potential and then loosely by DFT, which in a few left the potential's cell as it was.", "In our tests the cohesive energies of 22 transition metals missed by 0.4 eV per atom on average, and a compound carries its elements' errors in proportion.", "The states at the Fermi level are averaged over about 0.1 eV.", "The formation energy is relative to hcp Sc (ferromagnetic in r²SCAN, unlike the real metal; the moments lower that metal by about 40 meV per Sc atom), hcp Hf and tetragonal In.", "Our list of phases has no other structure of this formula, so none was compared."], "structure": {"cell": {"a": 3.299, "c": 12.367}, "sites": [["Sc", "2a", 0, 0, 0], ["Hf", "2a", 0, 0, 0.3337], ["In", "2a", 0, 0, 0.6672]], "relaxed_in": "r²SCAN", "before_relaxation": {"source": "a calculated one from the Alexandria database", "space_group": "I4mm", "cell": {"a": 3.279, "c": 12.585}, "sites": [["Sc", "2a", 0, 0, 0], ["Hf", "2a", 0, 0, 0.3334], ["In", "2a", 0, 0, 0.6672]]}}, "values": {"formation_energy_eV_per_atom": -0.299, "energy_above_hull_meV_per_atom": 72, "cohesive_energy_eV_per_atom": 4.56, "band_gap_eV": 0.0, "states_at_fermi_level_per_eV_per_atom": 0.64, "unenhanced_sommerfeld_coefficient_mJ_per_K2_per_mol_of_atoms": 1.5, "density_g_per_cm3": 8.35, "volume_Å3_per_atom": 22.43, "magnetic_order": "none", "formation_energy_with_spin_orbit_eV_per_atom": -0.302, "band_gap_with_spin_orbit_eV": 0.0, "states_at_fermi_level_with_spin_orbit_per_eV_per_atom": 0.64, "dimensions_of_bonding": 3, "is_polar": true, "nearest_neighbours_Å": {"Hf–In": 3.11, "Sc–Hf": 3.11}, "neighbours": {"Sc": "4 Hf at 3.11 Å, 4 In at 3.12 Å and 4 Sc at 3.30 Å [cuboctahedron]", "Hf": "4 Sc at 3.11 Å, 4 In at 3.11 Å and 4 Hf at 3.30 Å [cuboctahedron]", "In": "4 Hf at 3.11 Å, 4 Sc at 3.12 Å and 4 In at 3.30 Å [cuboctahedron]"}, "lowest_mixture_of_other_formulas": [{"formula": "ScIn", "space_group": "P4/mmm", "share_of_atoms": 0.667, "formation_energy_eV_per_atom": -0.556, "structure_is_from": "the Materials Project"}, {"formula": "Hf", "share_of_atoms": 0.333}], "energy_above_that_mixture_meV_per_atom": 72}, "notes_on_the_results": {"notes": ["DFT reaches this structure both by itself and after a learned potential has taken the relaxation's first steps. No distortion of lower symmetry was looked for, except any that an order of spins or orbitals brings, so the crystal may be unstable against one.", "No lower state came from starting with parallel or opposed spins."]}, "run_times": {"relaxation_and_ground_state": ["The learned potential PET-MAD, first guess at the structure, which DFT may not use (3 atoms): 11 s on 4 vCPUs (AMD EPYC).", "r²SCAN single point, 10 runs: from 5 s (3 atoms, 128 k-points, spin-polarised) to 32 s (6 atoms, 288 k-points, spin-polarised, light settings) on 4 vCPUs (Intel Xeon), summing to 1.9 min.", "r²SCAN relaxation, 3 runs (3 atoms): from 8 s (512 k-points, 4 steps) to 14 s (576 k-points, 8 steps) on 4 vCPUs (Intel Xeon), summing to 30 s.", "r²SCAN relaxation (3 atoms, 3,087 k-points, 6 steps): 13 s on 16 vCPUs (AMD EPYC).", "r²SCAN single point with band energies (3 atoms, 800 k-points, bands at 283 k-points): 12 s on 4 vCPUs (Intel Xeon).", "r²SCAN single point with density of states (3 atoms, 1,944 k-points): 14 s on 4 vCPUs (Intel Xeon).", "r²SCAN+SOC single point with density of states (3 atoms, 1,944 k-points): 14 s on 16 vCPUs (AMD EPYC).", "Together these used 19 vCPU-minutes."]}}